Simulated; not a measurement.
{"formula": "FrNaAg2Po2", "space_group": "P-3m1", "property": "band gap", "method": {"name": "HSE06, without phonons or spin–orbit coupling, but for the values that name the coupling", "program": "dft", "known_error": "We have no test against measurement on compounds of Po or At, and in our tests on 56 of Tl, Pb or Bi, HSE06 without spin–orbit coupling missed the measured gap by 0.5 eV on average, and was usually too wide."}, "notes": ["The change that spin–orbit coupling makes to the gap is from HSE06 made self-consistent with it.", "In our tests on 16 gaps under 4 eV, HSE06 with the coupling was 0.2 eV narrower than measured on average, and it can be 1 eV narrower in an ionic crystal.", "The remaining notes are on the crystal's structure and ground state.", "Nearly all the compounds of Fr and Po from which the hull is built are copies of like elements' compounds, so a missing competing phase is likelier than usual."], "caution": "Some of these results are doubtful; see the notes after them.", "structure": {"cell": {"a": 4.945, "c": 9.3}, "sites": [["Fr", "1a", 0, 0, 0], ["Na", "1b", 0, 0, 0.5], ["Ag", "2d", "1/3", "2/3", 0.3625], ["Po", "2d", "1/3", "2/3", 0.7069]], "relaxed_in": "r²SCAN+rVV10", "starting_structure": "a guess, made by putting other elements into another crystal's structure, with its cell estimated from like compounds, by learned potentials and a fit to DFT's volumes"}, "values": {"band_gap_eV": 0.47, "gap_type": "direct", "valence_top_at": "Γ", "conduction_bottom_at": "Γ", "least_direct_gap_eV": 0.47, "band_gap_with_spin_orbit_eV": 0.0}, "ground_state": {"method": "r²SCAN+rVV10", "program": "dft", "energy_above_hull_meV_per_atom": 14, "band_gap_eV": 0.18, "band_gap_with_spin_orbit_eV": 0.0, "magnetic_order": "none"}, "notes_on_the_results": {"notes": ["With the coupling, any gap is under 0.05 eV."]}, "run_times": {"this_property": ["HSE06 single point with band energies, 2 runs (6 atoms, 108 k-points): 35 s (bands at 4 k-points) and 36 s (bands at 1 k-point) on 32 vCPUs (Intel Xeon).", "HSE06+SOC single point with band energies (6 atoms, 108 k-points, bands at 1 k-point): 72 min on 32 vCPUs (Intel Xeon).", "Together these used 39 vCPU-hours."]}}